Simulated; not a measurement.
{"formula": "Nb2CAs", "space_group": "P6_3/mmc", "property": "the optical frequencies, with the atoms that move in each", "method": {"name": "lattice dynamics at Γ, starting from the crystal as relaxed in HSE06", "program": "our DFT code", "run_in": "HSE06", "as_run": ["Our DFT code calculated the vibrations at Γ from displacements in HSE06, for the relaxed crystal. No second code here has checked a metal's vibrations in a hybrid."], "in_general": "The harmonic frequencies at the zone centre of the primitive cell are calculated in the ground state's own method and magnetic order, for a metal or an insulator. They leave out the longitudinal shift, anharmonicity and the rest of the zone, so they can't show that a crystal is stable. Against 15 or more crystals' measurements, r²SCAN's and HSE06's highest frequency was typically 2 or 3% off, more if soft. Our DFT code gives the force constants, or VASP the forces on displaced atoms, from which our own scripts take them. The scripts impose the crystal's symmetry and the acoustic sum rule, and find the modes."}, "notes": ["Our DFT code calculated the vibrations at Γ from displacements in HSE06, for the relaxed crystal. No second code here has checked a metal's vibrations in a hybrid."], "structure": {"cell": {"a": 3.315, "c": 11.852}, "sites": [["Nb", "4f", "1/3", "2/3", 0.5942], ["C", "2a", 0, 0, 0], ["As", "2c", "1/3", "2/3", 0.25]], "relaxed_in": "HSE06", "starting_structure": "a calculated one from the Materials Project"}, "values": {"lowest_optical_vibration_at_Γ_in_cm⁻¹": 118, "highest_vibration_at_Γ_without_the_longitudinal_shift_in_cm⁻¹": 630}, "notes_on_the_results": {"notes": ["Optical vibrations at Γ in cm⁻¹, each with the element that has the largest share of its kinetic energy: 118 (×2, 94% Nb), 137 (×2, 66% As), 163 (96% Nb), 199 (61% As), 203 (×2, 100% Nb), 211 (×2, 73% As), 244 (×2, 66% Nb), 263 (71% As), 286 (100% Nb), 292 (61% Nb), 558 (96% C), 562 (96% C), 623 (×2, 94% C), 630 (×2, 94% C).", "Each element's frequency in cm⁻¹, if one of its atoms moved in every primitive cell, all in step, with the other atoms held, as a root mean square over sites and directions: Nb 210, C 590 and As 200. That leaves out the forces between an atom and its own copies, the nearest 3.3 Å away, so an atom that moved alone could be far faster. The root mean square of all the frequencies at Γ, with the three acoustic ones as zero, is 345 cm⁻¹."]}, "run_times": {"this_calculation": ["Our DFT code, HSE06 finite-difference Γ-point phonons with their ground state (8 atoms, 1,125 k-points): 20 min on 32 vCPUs (Intel Xeon).", "Our DFT code, r²SCAN single point with band energies (8 atoms, 576 k-points, bands at 184 k-points): 30 s on 4 vCPUs (Intel Xeon).", "Together these used 11 vCPU-hours."]}}